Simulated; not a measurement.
{"formula": "ZrIBr", "space_group": "P2_1/m", "property": "relaxed structure and formation energy", "method": {"name": "r²SCAN+rVV10", "program": "our DFT code", "known_error": "On layered crystals in our tests, it missed measured formation enthalpies by 0.08 eV per atom and volumes by 1.9% on average. Its competing phases and elements may have used any of our builds. Put on one zero, their energies agreed within 0.13 meV per atom in nine of ten, but about one magnetic run in fifty ended in another state."}, "notes": ["The values with spin–orbit coupling rest on a further run, with no atom moved. All the others leave it out. In our tests on six compounds, our DFT code and VASP differed by 0.01 eV per atom on average in the coupling's effect on the formation energy.", "The hull is built from a list of measured and predicted phases of these elements, in the same method. Most of those were relaxed by a learned potential and then loosely by DFT, which in a few left the potential's cell as it was.", "In our tests the cohesive energies of 22 transition metals missed by 0.4 eV per atom on average, and a compound carries its elements' errors in proportion.", "Our list of phases has no other structure of this formula, so none was compared."], "caution": "Some of these results are doubtful; see the notes after them.", "structure": {"cell": {"a": 6.709, "b": 3.625, "c": 7.123, "beta": 91.17}, "sites": [["Zr", "2e", 0.1866, 0.25, 0.0061], ["I", "2e", 0.5829, 0.25, 0.2384], ["Br", "2e", 0.9113, 0.25, 0.7163]], "relaxed_in": "r²SCAN+rVV10", "before_relaxation": {"source": "a calculated one from the Alexandria database", "space_group": "P2_1/m", "cell": {"a": 6.763, "b": 3.648, "c": 7.99, "beta": 93.39}, "sites": [["Zr", "2e", 0.1876, 0.25, 0.0062], ["I", "2e", 0.5931, 0.25, 0.213], ["Br", "2e", 0.9019, 0.25, 0.7451]]}}, "values": {"formation_energy_eV_per_atom": -1.251, "energy_above_hull_meV_per_atom": 31, "cohesive_energy_eV_per_atom": 4.22, "band_gap_eV": 0.21, "gap_is_direct": false, "least_direct_gap_eV": 0.34, "density_g_per_cm3": 5.71, "volume_Å3_per_atom": 28.87, "magnetic_order": "none", "formation_energy_with_spin_orbit_eV_per_atom": -1.24, "band_gap_with_spin_orbit_eV": 0.22, "least_direct_gap_with_spin_orbit_eV": 0.35, "dimensions_of_bonding": 2, "is_polar": false, "nearest_neighbours_Å": {"Zr–Br": 2.74, "Zr–I": 2.97}, "neighbours": {"Zr": "3 Br (1 at 2.74 and 2 at 2.77 Å), 3 I (2 at 2.97 and 1 at 3.10 Å) and 4 Zr (2 at 3.09 and 2 at 3.63 Å) [ZrBr₃I₃ octahedron, angles 75 to 112°]", "I": "3 Zr (2 at 2.97 and 1 at 3.10 Å)", "Br": "3 Zr (1 at 2.74 and 2 at 2.77 Å)"}, "lowest_mixture_of_other_formulas": [{"formula": "ZrBr2", "space_group": "R3m", "share_of_atoms": 0.5, "formation_energy_eV_per_atom": -1.515, "structure_is_from": "our own calculations"}, {"formula": "ZrI2", "space_group": "Pmn2_1", "share_of_atoms": 0.5, "formation_energy_eV_per_atom": -1.048, "structure_is_from": "the Materials Project"}], "energy_above_that_mixture_meV_per_atom": 31}, "notes_on_the_results": {"notes": ["DFT reaches this structure both by itself and after a learned potential has taken the relaxation's first steps. No distortion of lower symmetry was looked for, except any that an order of spins or orbitals brings, so the crystal may be unstable against one.", "With a gap as narrow as this crystal's, r²SCAN+rVV10 can put the wrong valley lowest, as it does in Ge.", "Through its 3 I and 3 Br, Zr shares edges with 6 Zr.", "The strongest bonds, judged by their lengths, form layers, and the shortest contact between those is Br–Br at 3.79 Å.", "The formation energy is relative to ω-Zr (lower in r²SCAN+rVV10 than its usual form), solid I₂ and solid Br₂.", "No lower state came from starting with parallel or opposed spins.", "The band gap is indirect, from a point near k = (0, 0.15, 0.5) to a point near k = (0.48, 0.16, −0.03). The least direct gap lies at a point near k = (0, 0.16, 0.5). Here k is in the reciprocal axes of the conventional cell.", "Spin–orbit coupling changes the gap by at most a third, and on average narrows the direct gaps by under a third of the least one, so the bands are taken not to be inverted by it.", "In r²SCAN+rVV10, a gap as narrow as this crystal's is often half the real one, or less."]}, "run_times": {"relaxation_and_ground_state": ["The learned potential PET-MAD, first guess at the structure, which DFT may not use (6 atoms): 12 s on 4 vCPUs (AMD EPYC).", "Our DFT code, r²SCAN+rVV10 single point, 8 runs (6 atoms): from 6 s (72 k-points, light settings) to 14 s (256 k-points) on 4 vCPUs (AMD EPYC), summing to 81 s.", "Our DFT code, r²SCAN+rVV10 relaxation, 2 runs (6 atoms): 8 s (216 k-points, 4 steps) and 9 s (96 k-points, 8 steps) on 16 vCPUs.", "Our DFT code, r²SCAN+rVV10 relaxation, 2 runs (6 atoms, 60 k-points): 11 s (5 steps) and 29 s (7 steps) on 4 vCPUs.", "Our DFT code, r²SCAN+rVV10 single point with band energies (6 atoms, 144 k-points, bands at 224 k-points): 7 s on 16 vCPUs (AMD EPYC).", "Our DFT code, r²SCAN+rVV10 single point with band energies, 2 runs (6 atoms, 144 k-points): 9 s (bands at 15 k-points) and 10 s (bands at 25 k-points) on 4 vCPUs (AMD EPYC).", "Our DFT code, r²SCAN+rVV10+SOC single point with band energies, 2 runs (6 atoms, 72 k-points): 6 s (bands at 16 k-points) and 9 s (with a search for the band edges over many further k-points) on 16 vCPUs (AMD EPYC).", "Together these used 21 vCPU-minutes."]}}